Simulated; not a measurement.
{"formula": "V2MoCr", "space_group": "R-3m", "property": "plasma frequency and Fermi velocity", "method": {"name": "r²SCAN", "program": "The DFT code and BoltzTraP2 26.3.1", "known_error": "In our tests on 28 metals, its plasma frequencies missed the measured ones by 13% in the median and were mostly too high, most of all in the magnets Fe and FeSn, at 1.7 and 2.6 times the measured."}, "notes": ["BoltzTraP2 interpolated the bands from 1513 irreducible k-points. The sums over the Fermi surface are at 300 K, without spin–orbit coupling. The plasma frequency is Drude's, unscreened. All electrons are taken to have one mean free path λ, which isn't calculated. Correlations that make electrons heavier are left out.", "These are the figures of the magnetic order that is given, and can change much with that order.", "The remaining notes are on the crystal's structure and ground state.", "r²SCAN puts the magnetic metals Cr, Fe and Co too low in energy beside many of their compounds, so one that has been made can seem unstable, most of all where that element is among its competing phases.", "r²SCAN can give a metal moments that are too large, or that the real one lacks, and can choose the wrong order."], "values": {"plasma_frequency_eV": 5.13, "rms_fermi_velocity_1e5_m_per_s": 4.19, "resistivity_times_mean_free_path_1e-16_ohm_m2": 8.28, "lowest_plasma_frequency_eV": 4.74, "highest_plasma_frequency_eV": 5.32, "resistivity_times_mean_free_path_along_best_axis_1e-16_ohm_m2": 7.6, "resistivity_times_mean_free_path_along_worst_axis_1e-16_ohm_m2": 10.1}, "structure": {"cell": {"a": 4.18, "c": 10.752}, "sites": [["V", "6c", 0, 0, 0.2499], ["Mo", "3a", 0, 0, 0], ["Cr", "3b", 0, 0, 0.5]], "relaxed_in": "r²SCAN", "starting_structure": "a calculated one from the Alexandria database"}, "ground_state": {"method": "r²SCAN", "program": "dft", "energy_above_hull_meV_per_atom": 61, "magnetic_order": "antiferromagnetic"}, "notes_on_the_results": {"notes": ["The plasma frequency is 5.32 eV in the ab plane and 4.74 along c, with a root mean square of 5.13. On their own k-mesh, these sums have 0.78 states per eV and atom at the Fermi level.", "The resistivity times λ is 7.60 × 10⁻¹⁶ Ω m² in the ab plane and 10.1 along c, with a harmonic mean of 8.28.", "The remaining notes are on the crystal's structure and ground state.", "The crystal's relaxation began in space group Fm-3m with 4 atoms in the primitive cell, and didn't keep that symmetry."]}, "run_times": {"this_property": ["r²SCAN single point with band energies, 8 runs (8 atoms, 864 k-points, spin-polarised): from 15 s (bands at 98 k-points) to 27 s (bands at 757 k-points) on 16 vCPUs (AMD EPYC), summing to 2.9 min.", "BoltzTraP2, band interpolation and Boltzmann transport, 4 runs (8 atoms, 12 bands): from 6 s (98 irreducible k-points) to 17 s (1,513 irreducible k-points) on 4 vCPUs (AMD EPYC), summing to 35 s.", "Together these used 49 vCPU-minutes."]}}